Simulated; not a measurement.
{"formula": "La2WO6", "space_group": "P2_12_12_1", "property": "point defect", "of": {"defect": "interstitial H"}, "method": {"name": "r²SCAN supercell at one k-point, searched from several starting structures in PBEsol, corrected for its size, and set against HSE06's band edges", "program": "VASP 6.6.1, with our DFT code for the band edges and the permittivity, and pydefect 0.10.1 for the correction", "known_error": "Hydrogen's levels were 0.07 eV from measured ones on average in eight semiconductors, though in wide gaps it came out deep where a shallow state is also seen; formation energies were 0.5 eV off for Schottky and Frenkel pairs, nearly all in halides, and a like calculation of neutral oxygen vacancies was 0.8 eV off."}, "notes": ["Charges from +1 to −1 were calculated, in a supercell of 144 atoms whose images lie 12.8 Å apart. There, at one mean-value k-point, away from Γ, VASP relaxed eleven defect structures with PBEsol, and then, with r²SCAN, the best at each charge that the defect held. A relaxation stops, often at its first step in the second functional, once it is predicted to gain under 4 meV more in the first or 8 meV in the second, and that gain is counted. One that runs out of steps may have up to 50 meV left. The size correction (after Kumagai and Oba) uses a static permittivity of 28 to 48 by axis.", "Only its likeliest places were calculated, so a lower one may have been missed. Only the nearest neighbours are listed, so longer bonds may be left out. In such a compound of W, HSE06's gap may be too wide as well as too narrow, and the levels' depths err with it. The edges' error also passes into the formation energies of charged states, and of those with a shallow or localised carrier.", "The remaining notes are on the crystal's structure and ground state.", "In a wide-gap oxide of Ti, V, Nb, Ta, Mo or W, the gap in r²SCAN is typically 0 to 15% below the measured edge of absorption, by our tests."], "caution": "The crystal's structure or ground state is in some doubt; see the notes after the results.", "values": {"host_band_gap_eV": 4.75, "stable_charges": [1, -1], "transition_levels": [{"charges": "+1/-1", "above_valence_band_eV": 3.55, "below_conduction_band_eV": 1.19}], "formation_energy_with_fermi_level_at_valence_band_top_eV": {"+1": -2.28, "-1": 4.83}, "formation_energy_with_fermi_level_in_mid_gap_eV": 0.09, "growth_for_these_energies": {"favours_the_defect": "most", "chemical_potentials_from_elements_at_0_K_eV": {"H": -0.71}, "in_equilibrium_with": ["H₂ gas at 1000 K and 1 bar"]}}, "structure": {"cell": {"a": 7.517, "b": 10.39, "c": 12.809}, "sites": [["La", "4a", 0.02, 0.2229, 0.4131], ["La", "4a", 0.0676, 0.0844, 0.9154], ["La", "4a", 0.2367, 0.0476, 0.1739], ["La", "4a", 0.2387, 0.5544, 0.3657], ["W", "4a", 0.0353, 0.3778, 0.1308], ["W", "4a", 0.051, 0.7287, 0.819], ["O", "4a", 0.0011, 0.2928, 0.8162], ["O", "4a", 0.0227, 0.5576, 0.7701], ["O", "4a", 0.0256, 0.2033, 0.081], ["O", "4a", 0.0286, 0.9433, 0.0704], ["O", "4a", 0.0496, 0.5451, 0.2069], ["O", "4a", 0.0986, 0.9474, 0.4814], ["O", "4a", 0.1514, 0.2485, 0.6107], ["O", "4a", 0.1746, 0.6571, 0.9351], ["O", "4a", 0.1747, 0.3042, 0.2485], ["O", "4a", 0.1768, 0.8821, 0.8505], ["O", "4a", 0.1788, 0.8518, 0.2943], ["O", "4a", 0.2509, 0.5897, 0.5556]], "relaxed_in": "r²SCAN", "starting_structure": "a calculated one from the Materials Project"}, "ground_state": {"method": "r²SCAN", "program": "our DFT code", "energy_above_hull_meV_per_atom": 7, "magnetic_order": "none"}, "notes_on_the_results": {"notes": ["Aligned by the mean electrostatic potential, HSE06's valence-band top lies 0.69 eV below r²SCAN's, and its conduction-band bottom 0.43 eV above r²SCAN's, whose gap is 3.63 eV with the supercell's settings. These values leave out spin–orbit coupling, which narrows the ground state's gap by 0.09 eV. Unless it is said below, a deep level stays put while those edges move, so its depth changes by that edge's shift.", "The level (+1/−1) takes more than one electron at once (negative U), and there the charge 0 lies 0.23 eV higher with its electron self-trapped (and its self-interaction taken out).", "At a charge of +1, it has 1 O at 1.01 Å. At a charge of −1, it has 1 W at 1.75 Å.", "The following capture's numbers are only for information, and aren't settled, since one of its two states is never stable. At a charge of 0 the defect can capture a hole from the valence-band top, which frees 3.79 eV. The atoms then move, by 3.0 amu^½ Å in mass-weighted distance, and give 0.94 eV to phonons, so the emission peaks at 2.84 eV. Of that relaxation, 0.27 eV is the correction for the cell's size, mostly for the ions' polarisation beyond it. The motion and its forces are only those within the cell. By the forces that set off that motion, the phonons' mean energy is 75 meV, and so the Huang–Rhys factor is 13. That makes the band 0.63 eV wide at half its height in the cold, and 0.66 eV at 300 K. The two states' parabolas cross 2.1 eV up, which is the classical barrier to capture without light. Any error in HSE06's gap passes into these energies. This capture is at the level (+1/0), 3.79 eV above the valence-band top and 0.96 eV below the conduction-band bottom. That isn't among the levels above, since the state at a charge of 0 misses being stable by 0.23 eV where it comes nearest. In that state the electron traps itself. 70% of its orbital is on one W, with 6% on one O nearby. The W's 6 bonds to O, of 1.78 to 2.24 Å, lengthen by between 0.00 and 0.08 Å.", "With the Fermi level at the valence-band top, the formation energy is 1.50 eV at a charge of 0. By these runs that charge is never stable.", "H₂ is taken as no richer than at 1000 K and 1 bar, and all else is at 0 K. Steam and hydrogen's other gaseous compounds are counted only as solids at 0 K, so in a crystal that hydrogen reduces easily the true formation energy is higher. With the Fermi level less than 2.28 eV above the valence-band top its energy is below zero, so it would form until it had pushed the Fermi level back.", "The remaining notes are on the crystal's structure and ground state.", "The crystal lies 7 meV per atom above another structure of this formula, one from the Materials Project in space group P2_12_12_1 too but with its atoms arranged differently."]}, "run_times": {"this_property": ["Our DFT code, r²SCAN single point (72 atoms, 12 k-points): 78 s on 4 vCPUs (Intel Xeon Platinum 8259CL).", "Our DFT code, HSE06 single point with band energies (72 atoms, 4 k-points, bands at 5 k-points): 13 min on 32 vCPUs (AMD EPYC).", "Our DFT code, r²SCAN single point with band energies (72 atoms, 24 k-points, bands at 4 k-points): 2.6 min on 4 vCPUs (Intel Xeon 6975P-C).", "Our DFT code, r²SCAN DFPT Γ-point phonons, permittivity and Born charges with their ground state (72 atoms, 12 k-points, further k-points of its own for the field's response): 10 min on 16 vCPUs (AMD EPYC).", "pydefect, finite-size charge corrections, 19 runs: 2 to 5 s each on 4 vCPUs, summing to 51 s.", "Its runs, timed or not, include those on the perfect crystal, and any on an element, but not those behind its hull of competing phases."]}}